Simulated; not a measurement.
{"formula": "UPSe", "space_group": "P4/nmm", "property": "plasma frequency and Fermi velocity", "method": {"name": "r²SCAN", "program": "The DFT code and BoltzTraP2 26.3.1", "known_error": "In our tests on 28 metals, its plasma frequencies missed the measured ones by 13% in the median and were mostly too high, most of all in the magnets Fe and FeSn, at 1.7 and 2.6 times the measured."}, "notes": ["BoltzTraP2 interpolated the bands from 2448 irreducible k-points. The sums over the Fermi surface are at 300 K, without spin–orbit coupling. The plasma frequency is Drude's, unscreened. All electrons are taken to have one mean free path λ, which isn't calculated. Correlations that make electrons heavier are left out.", "In reality an actinide's 5f bands are much changed by spin–orbit coupling and by correlation, which are left out, so these figures are only a rough guide wherever those bands reach the Fermi level.", "These are the figures of the magnetic order that is given, and can change much with that order.", "The remaining notes are on the crystal's structure and ground state.", "A partly filled 5f shell has several states in r²SCAN, and a calculation can end in one that is up to 0.1 eV per atom above the lowest, with another gap and another ranking of the magnetic orders. In our tests, r²SCAN's volumes for metals with moments on uranium ran from 4% too small to 7% too large.", "DFT can miss strong correlation in the 5f bands of uranium, so the real states at the Fermi level may be quite different.", "r²SCAN can give a metal moments that are too large, or that the real one lacks, and can choose the wrong order."], "caution": "The crystal's structure or ground state is in some doubt; see the notes after the results.", "values": {"plasma_frequency_eV": 3.7, "rms_fermi_velocity_1e5_m_per_s": 4.47, "resistivity_times_mean_free_path_1e-16_ohm_m2": 27.2, "lowest_plasma_frequency_eV": 0.43, "highest_plasma_frequency_eV": 4.52, "resistivity_times_mean_free_path_along_best_axis_1e-16_ohm_m2": 18.6, "resistivity_times_mean_free_path_along_worst_axis_1e-16_ohm_m2": 332, "spin_polarisation_of_current_percent": -79}, "structure": {"origin_choice": 2, "cell": {"a": 3.898, "c": 8.596}, "sites": [["U", "2c", 0.25, 0.25, 0.2552], ["P", "2a", 0.75, 0.25, 0], ["Se", "2c", 0.25, 0.25, 0.6297]], "relaxed_in": "r²SCAN", "starting_structure": "a measured one from the Crystallography Open Database"}, "ground_state": {"method": "r²SCAN", "program": "dft", "energy_above_hull_meV_per_atom": 0, "magnetic_order": "ferromagnetic", "kind_of_order_is_decided_in_this_method": false}, "notes_on_the_results": {"notes": ["The plasma frequency is 4.52 eV in the ab plane and 0.43 along c, with a root mean square of 3.70.", "The resistivity times λ is 18.6 × 10⁻¹⁶ Ω m² in the ab plane and 332 along c, with a harmonic mean of 27.2.", "The mean plasma frequency is 1.21 eV for the majority spin and 3.50 eV for the minority spin, which add in squares. In these sums the two spins have 0.50 and 0.07 states per eV and atom, with root-mean-square velocities of 1.57 and 12.0 × 10⁵ m/s. With one relaxation time, the current's spin polarisation is 79%, in favour of the minority spin.", "The remaining notes are on the crystal's structure and ground state.", "The ground state's moments on uranium are the spins alone, without the orbital moments that spin–orbit coupling brings. The real moments on uranium, and their order, may be quite different, and in many such metals they vanish.", "The magnetic order is undecided, since the lowest states are too close to rank with confidence."]}, "run_times": {"this_property": ["r²SCAN single point with band energies, 11 runs (6 atoms, 648 k-points, spin-polarised): from 20 s (bands at 164 k-points) to 87 s (bands at 816 k-points) on 16 vCPUs, summing to 6.2 min.", "BoltzTraP2, band interpolation and Boltzmann transport, 5 runs (6 atoms, 10 bands): from 16 s (385 irreducible k-points) to 50 s (2,448 irreducible k-points) on 4 vCPUs (Intel Xeon), summing to 2.1 min.", "Together these used 1.8 vCPU-hours."]}}